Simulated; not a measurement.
{"formula": "BaNb3O7N", "space_group": "Cm", "property": "band gap", "method": {"name": "HSE06, without phonons or spin–orbit coupling, but for the values that name the coupling", "program": "dft", "known_error": "In our tests on 25 oxides of early transition metals to which it gave 2 to 4 eV, HSE06 missed the measured gap, mostly an edge of absorption, by 0.4 eV on average, and was usually too wide."}, "caution": "The crystal's structure or ground state is in some doubt; see the notes after the results.", "structure": {"cell": {"a": 20.874, "b": 3.834, "c": 8.97, "beta": 91.07}, "sites": [["Ba", "2a", 0, 0, 0], ["Ba", "2a", 0.036, 0, 0.5052], ["Nb", "2a", 0.2568, 0, 0.9912], ["Nb", "2a", 0.384, 0, 0.3087], ["Nb", "2a", 0.3892, 0, 0.6798], ["Nb", "2a", 0.6476, 0, 0.193], ["Nb", "2a", 0.6493, 0, 0.8138], ["Nb", "2a", 0.7759, 0, 0.5043], ["O", "2a", 0.1662, 0, 0.1679], ["O", "2a", 0.303, 0, 0.503], ["O", "2a", 0.3083, 0, 0.1646], ["O", "2a", 0.3148, 0, 0.8473], ["O", "2a", 0.4479, 0, 0.1756], ["O", "2a", 0.453, 0, 0.8198], ["O", "2a", 0.5815, 0, 0.6849], ["O", "2a", 0.5819, 0, 0.3195], ["O", "2a", 0.5958, 0, 0.0066], ["O", "2a", 0.7195, 0, 0.6536], ["O", "2a", 0.7199, 0, 0.3461], ["O", "2a", 0.7289, 0, 0.0124], ["O", "2a", 0.8607, 0, 0.343], ["O", "2a", 0.8608, 0, 0.6594], ["N", "2a", 0.1726, 0, 0.8495], ["N", "2a", 0.4362, 0, 0.4995]], "relaxed_in": "r²SCAN", "starting_structure": "a calculated one from the Materials Project"}, "values": {"band_gap_eV": 2.52, "gap_type": "direct", "valence_top_at": "Γ", "conduction_bottom_at": "Γ", "least_direct_gap_eV": 2.52, "band_gap_with_spin_orbit_eV": 2.52}, "ground_state": {"method": "r²SCAN", "program": "dft", "energy_above_hull_meV_per_atom": 90, "band_gap_eV": 1.83, "magnetic_order": "none"}, "notes_on_the_results": {"notes": ["Spin–orbit coupling doesn't change the gap in r²SCAN on this structure, and so is taken not to change HSE06's.", "The remaining notes are on the crystal's structure and ground state.", "Another structure of this formula, one from the Materials Project in space group Cm too but with its atoms arranged differently, lies 5 meV per atom below the crystal."]}, "run_times": {"this_property": ["HSE06 single point with band energies (24 atoms, 36 k-points, bands at 3 k-points): 68 s on 16 vCPUs (AMD EPYC).", "r²SCAN+SOC single point with band energies (24 atoms, 36 k-points, with a search for the band edges over many further k-points): 87 s on 16 vCPUs (AMD EPYC).", "Together these used 41 vCPU-minutes.", "Of these, the runs added for a study of the band edges with spin–orbit coupling (methods run: r²SCAN+SOC) used 23 vCPU-minutes.", "A calculation may also rest on runs that weren't added for it."]}}